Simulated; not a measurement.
{"formula": "Ge7Si9", "space_group": "P1", "property": "effective masses", "method": {"name": "r²SCAN without spin–orbit coupling or phonons, as the bare bands' conductivity masses, averaged over each edge's carriers at 300 K", "program": "The DFT code and BoltzTraP2 26.3.1", "known_error": "In our tests against HSE06 with spin–orbit coupling, r²SCAN's mean masses were 8% off for the electrons of 12 semiconductors and 13% off for the holes of nine, which were mostly too light."}, "notes": ["A carrier's mass is the harmonic mean over directions.", "The distance to the next band is the least at one k-point, among the states within 0.1 eV of the edge.", "Coordinates of k are in the reciprocal axes of the conventional cell."], "caution": "Some of these results are doubtful; see the notes after them.", "structure": {"cell": {"a": 5.534, "b": 7.828, "c": 15.657, "alpha": 90, "beta": 90.01, "gamma": 90}, "sites": [["Ge", "1a", 0, 0, 0], ["Ge", "1a", 0.0008, 0.4954, 0], ["Ge", "1a", 0.0038, 0.9988, 0.4995], ["Ge", "1a", 0.0081, 0.4955, 0.7524], ["Ge", "1a", 0.2552, 0.0024, 0.1283], ["Ge", "1a", 0.2546, 0.493, 0.1284], ["Ge", "1a", 0.2577, 0.4944, 0.6245], ["Ge", "1a", 0.5009, 0.7491, 0.8777], ["Ge", "1a", 0.506, 0.7523, 0.6238], ["Ge", "1a", 0.5087, 0.7475, 0.1265], ["Ge", "1a", 0.7495, 0.2432, 0.7512], ["Ge", "1a", 0.7615, 0.7475, 0.2543], ["Ge", "1a", 0.7608, 0.7522, 0.7512], ["Ge", "1a", 0.9979, 0.4968, 0.4981], ["Si", "1a", 0.0063, 0.0016, 0.2539], ["Si", "1a", 0.0068, 0.4938, 0.2538], ["Si", "1a", 0.0131, 1.0001, 0.7509], ["Si", "1a", 0.2525, 0.0011, 0.6259], ["Si", "1a", 0.2526, 0.0014, 0.8754], ["Si", "1a", 0.2579, 0.4942, 0.8767], ["Si", "1a", 0.2584, 0.4962, 0.375], ["Si", "1a", 0.259, 0.9993, 0.375], ["Si", "1a", 0.4992, 0.748, 0.3766], ["Si", "1a", 0.5001, 0.2464, 0.8777], ["Si", "1a", 0.5043, 0.2475, 0.3753], ["Si", "1a", 0.505, 0.2435, 0.6236], ["Si", "1a", 0.5134, 0.2479, 0.1279], ["Si", "1a", 0.7453, 0.2475, 0.0013], ["Si", "1a", 0.7474, 0.2462, 0.4994], ["Si", "1a", 0.751, 0.7492, 0.498], ["Si", "1a", 0.7573, 0.2479, 0.2528], ["Si", "1a", 0.7553, 0.7478, 0.0013]], "relaxed_in": "r²SCAN", "starting_structure": "a calculated one from the Open Quantum Materials Database"}, "values": {"electron_mass_mₑ": 0.32, "electron_masses_by_direction_mₑ": {"at 16° from b": 0.31, "at 15° from the normal to the bc plane": 0.32, "at 6° from the normal to the ab plane": 0.35}, "electron_density_of_states_mass_mₑ": 1.2, "effective_density_of_conduction_states_at_300_K_per_cm3": 3.4e+19, "conduction_bottom_at": "near k = (0.16, 0, 0)", "distance_to_the_next_conduction_band_eV": 0.02, "hole_mass_mₑ": 0.28, "hole_masses_by_direction_mₑ": {"along b": 0.2, "at 2° from a": 0.29, "at 2° from the normal to the ab plane": 0.42}, "hole_density_of_states_mass_mₑ": 0.7, "effective_density_of_valence_states_at_300_K_per_cm3": 1.5e+19, "valence_top_at": "Γ", "distance_to_the_next_valence_band_eV": 0.0}, "ground_state": {"method": "r²SCAN", "program": "dft", "energy_above_hull_meV_per_atom": 8, "magnetic_order": "none"}, "notes_on_the_results": {"notes": ["The conduction band comes within 0.02 eV of its bottom at a point near k = (0, 0.21, −0.42) too.", "HSE06 puts a band edge in another valley, so the masses may differ from these.", "The remaining notes are on the crystal's structure and ground state.", "At its size, the gap in r²SCAN is typically 20 to 40% too narrow, by our tests, and can be under half the real one."]}, "run_times": {"this_property": ["r²SCAN single point with band energies, 7 runs (32 atoms, 32 k-points): from 23 s (bands at 1 k-point) to 2.4 min (bands at 255 k-points) on 16 vCPUs (AMD EPYC), summing to 11 min.", "BoltzTraP2, band interpolation and Boltzmann transport (32 atoms, 11 bands, 803 irreducible k-points): 24 s on 4 vCPUs (AMD EPYC).", "Together these used 3.1 vCPU-hours."]}}